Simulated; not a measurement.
{"formula": "Sc6Ru5Al", "space_group": "Immm", "property": "plasma frequency and Fermi velocity", "method": {"name": "r²SCAN", "program": "The DFT code and BoltzTraP2 26.3.1", "known_error": "In our tests on 28 metals, its plasma frequencies missed the measured ones by 13% in the median and were mostly too high, most of all in the magnets Fe and FeSn, at 1.7 and 2.6 times the measured."}, "notes": ["BoltzTraP2 interpolated the bands from 3306 irreducible k-points. The sums over the Fermi surface are at 300 K, without spin–orbit coupling. The plasma frequency is Drude's, unscreened. All electrons are taken to have one mean free path λ, which isn't calculated. Correlations that make electrons heavier are left out."], "structure": {"cell": {"a": 4.546, "b": 6.49, "c": 13.593}, "sites": [["Sc", "4g", 0, 0.2333, 0], ["Sc", "8l", 0, 0.2584, 0.3277], ["Ru", "2b", 0, 0.5, 0.5], ["Ru", "4i", 0, 0, 0.1678], ["Ru", "4j", 0.5, 0, 0.3403], ["Al", "2c", 0.5, 0.5, 0]], "relaxed_in": "r²SCAN", "starting_structure": "a calculated one from the Alexandria database"}, "values": {"plasma_frequency_eV": 3.96, "rms_fermi_velocity_1e5_m_per_s": 5.21, "resistivity_times_mean_free_path_1e-16_ohm_m2": 17.3, "lowest_plasma_frequency_eV": 3.56, "highest_plasma_frequency_eV": 4.54, "resistivity_times_mean_free_path_along_best_axis_1e-16_ohm_m2": 13.9, "resistivity_times_mean_free_path_along_worst_axis_1e-16_ohm_m2": 20.7}, "ground_state": {"method": "r²SCAN", "program": "dft", "energy_above_hull_meV_per_atom": 0, "magnetic_order": "none"}, "notes_on_the_results": {"notes": ["The plasma frequency is 4.54 eV along b, 3.70 along a and 3.56 along c, with a root mean square of 3.96. On their own k-mesh, these sums have 0.37 states per eV and atom at the Fermi level.", "The resistivity times λ is 13.9 × 10⁻¹⁶ Ω m² along b, 18.9 along a and 20.7 along c, with a harmonic mean of 17.3."]}, "run_times": {"this_property": ["r²SCAN single point with band energies, 11 runs (12 atoms, 240 k-points): from 12 s (bands at 66 k-points) to 37 s (bands at 1,178 k-points) on 16 vCPUs, summing to 4.5 min.", "BoltzTraP2, band interpolation and Boltzmann transport, 4 runs (12 atoms, 7 bands): from 5 s (66 irreducible k-points) to 12 s (1,178 irreducible k-points) on 4 vCPUs (AMD EPYC), summing to 28 s.", "BoltzTraP2, band interpolation and Boltzmann transport (12 atoms, 7 bands, 3,306 irreducible k-points): 34 s on 32 vCPUs (AMD EPYC).", "Together these used 93 vCPU-minutes."]}}